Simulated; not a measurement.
{"series": "Binding of H₃SiO₄⁻, to give M(II) with 2 × silicate, at a net charge of 0", "what_changes": "the element M", "about": "These values are gathered from the members' own records, and the series may have further members that aren't given here. A pair of members is compared in the methods that have both. The methods disagree on it if two put it in opposite orders, each by more than any stated margin, and it's otherwise too close to tell if one is within that margin. Signs are counted likewise. A percentage is null where the mean size is within the margin. Agreement between methods doesn't show that they're right.", "quantities": [{"quantity": "log₁₀ K of binding, with 12 outer waters", "methods_and_checks": ["Single points in def2-TZVPD and SMD water, with any CCSD(T) in a local approximation (DLPNO) and near its basis limit, on B3LYP-D4's structures and vibrations of the lowest forms that a learned potential proposed, at 25 °C. Any CCSD(T) has ωB97M-V's outer waters. All methods share their arrangements, which scatter by about 6 kJ/mol a solute, so small differences between members may be chance. Against 553 binding constants that were measured, or follow from measured constants, ωB97M-V's values with 12 outer waters were 2.5 powers of ten off on average (50% of their mean size), with a mean error of +1.8. The other methods' average misses were: PBE0-D3(BJ) 3.3, r²SCAN-D4 2.9, CCSD(T) 2.5 (on 131). Between like-charged cases that differ only in the ion or the ligand, the 2741 changes were off by 67% of their measured mean size, and 92% of the 1754 of a power of ten or more had the right sign. Within one oxidation state, the 2708 changes were off by 67% of their measured mean size, and 92% of the 1736 of a power of ten or more had the right sign. The check of ωB97M-V, whose marks were 2 powers of ten, 50% and 85%, was missed."]}, {"quantity": "log₁₀ K of binding, with no outer waters", "methods_and_checks": ["Single points in def2-TZVPD and SMD water, with any CCSD(T) in a local approximation (DLPNO) and near its basis limit, on B3LYP-D4's structures and vibrations of the lowest forms that a learned potential proposed, at 25 °C. Each species' form was chosen by ωB97M-V, allowing for outer waters, and so needn't be its lowest without them, or in another method. Against 553 binding constants that were measured, or follow from measured constants, ωB97M-V's values with no outer waters were 9.3 powers of ten off on average (185% of their mean size), with a mean error of +9.3. The other methods' average misses were: PBE0-D3(BJ) 10.0, r²SCAN-D4 10.1, LC-ωPBE-D3(BJ) 10.4, CCSD(T) 9.1 (on 188). Between like-charged cases that differ only in the ion or the ligand, the 2741 changes were off by 121% of their measured mean size, and 93% of the 1754 of a power of ten or more had the right sign. Within one oxidation state, the 2708 changes were off by 120% of their measured mean size, and 93% of the 1736 of a power of ten or more had the right sign. The check of ωB97M-V, whose marks were 2 powers of ten, 50% and 85%, was missed."], "members": [{"member": "Mn", "note": "[Mn(H₃SiO₄)(H₂O)₅]⁺ + H₃SiO₄⁻ ⇌ [Mn(H₃SiO₄)₂(H₂O)₄] + H₂O.", "ωB97M-V": 8.7, "PBE0-D3(BJ)": 9.4, "r²SCAN-D4": 9.7, "LC-ωPBE-D3(BJ)": 9.2}, {"member": "Fe", "note": "[Fe(H₃SiO₄)(H₂O)₅]⁺ + H₃SiO₄⁻ ⇌ [Fe(H₃SiO₄)₂(H₂O)₄] + H₂O.", "ωB97M-V": 7.0, "PBE0-D3(BJ)": 7.2, "r²SCAN-D4": 7.9, "LC-ωPBE-D3(BJ)": 7.4}, {"member": "Co", "note": "[Co(H₃SiO₄)(H₂O)₅]⁺ + H₃SiO₄⁻ ⇌ [Co(H₃SiO₄)₂(H₂O)₄] + H₂O.", "ωB97M-V": 8.3, "PBE0-D3(BJ)": 8.3, "r²SCAN-D4": 8.9, "LC-ωPBE-D3(BJ)": 8.6}, {"member": "Ni", "note": "[Ni(H₃SiO₄)(H₂O)₅]⁺ + H₃SiO₄⁻ ⇌ [Ni(H₃SiO₄)₂(H₂O)₄] + H₂O.", "ωB97M-V": 6.7, "PBE0-D3(BJ)": 7.7, "r²SCAN-D4": 8.2, "LC-ωPBE-D3(BJ)": 7.7}, {"member": "Cu", "note": "[Cu(H₃SiO₄)(H₂O)₅]⁺ + H₃SiO₄⁻ ⇌ [Cu(H₃SiO₄)₂(H₂O)₄] + H₂O.", "ωB97M-V": 8.8, "PBE0-D3(BJ)": 9.1, "r²SCAN-D4": 9.4, "LC-ωPBE-D3(BJ)": 9.2}, {"member": "Zn", "note": "[Zn(H₃SiO₄)(H₂O)₅]⁺ + H₃SiO₄⁻ ⇌ [Zn(H₃SiO₄)₂(H₂O)₃] + 2 H₂O.", "ωB97M-V": 8.9, "PBE0-D3(BJ)": 9.8, "r²SCAN-D4": 9.1, "LC-ωPBE-D3(BJ)": 10.4}, {"member": "Cd", "note": "[Cd(H₃SiO₄)(H₂O)₅]⁺ + H₃SiO₄⁻ ⇌ [Cd(H₃SiO₄)₂(H₂O)₄] + H₂O.", "ωB97M-V": 8.1, "PBE0-D3(BJ)": 8.2, "r²SCAN-D4": 8.9, "LC-ωPBE-D3(BJ)": 8.3}, {"member": "Sn", "note": "[Sn(H₃SiO₄)(H₂O)₄]⁺ + H₃SiO₄⁻ ⇌ [Sn(H₃SiO₄)₂(H₂O)₂] + 2 H₂O.", "ωB97M-V": 15.6, "PBE0-D3(BJ)": 16.0, "r²SCAN-D4": 16.0, "LC-ωPBE-D3(BJ)": 16.8, "CCSD(T)": 16.7}, {"member": "Pb", "note": "[Pb(H₃SiO₄)(H₂O)₃]⁺ + H₃SiO₄⁻ ⇌ [Pb(H₃SiO₄)₂(H₂O)₂] + H₂O.", "ωB97M-V": 8.5, "PBE0-D3(BJ)": 9.5, "r²SCAN-D4": 9.7, "LC-ωPBE-D3(BJ)": 9.1, "CCSD(T)": 9.3}], "agreement": {"margin": 0.5, "all methods": {"on_each_member's_sign": {"agree": 9, "disagree": 0}, "on_each_pair's_order": {"agree": 20, "disagree": 2, "too_close_to_tell": 14}}, "PBE0-D3(BJ) against ωB97M-V": {"on_each_member's_sign": {"agree": 9, "disagree": 0}, "on_each_pair's_order": {"agree": 23, "disagree": 0, "too_close_to_tell": 13}, "mean_difference": 0.511, "mean_absolute_difference_as_percent_of_the_mean_size": 5.7, "mean_absolute_difference_in_changes_between_members_as_percent_of_their_mean_size": 19.7}, "r²SCAN-D4 against ωB97M-V": {"on_each_member's_sign": {"agree": 9, "disagree": 0}, "on_each_pair's_order": {"agree": 21, "disagree": 0, "too_close_to_tell": 15}, "mean_difference": 0.8, "mean_absolute_difference_as_percent_of_the_mean_size": 8.9, "mean_absolute_difference_in_changes_between_members_as_percent_of_their_mean_size": 20.2}, "LC-ωPBE-D3(BJ) against ωB97M-V": {"on_each_member's_sign": {"agree": 9, "disagree": 0}, "on_each_pair's_order": {"agree": 24, "disagree": 0, "too_close_to_tell": 12}, "mean_difference": 0.678, "mean_absolute_difference_as_percent_of_the_mean_size": 7.6, "mean_absolute_difference_in_changes_between_members_as_percent_of_their_mean_size": 21.6}, "CCSD(T) against ωB97M-V": {"on_each_member's_sign": {"agree": 2, "disagree": 0}, "on_each_pair's_order": {"agree": 1, "disagree": 0}, "mean_difference": 0.95, "mean_absolute_difference_as_percent_of_the_mean_size": 7.9, "mean_absolute_difference_in_changes_between_members_as_percent_of_their_mean_size": 4.2}}}, {"quantity": "the product's shortest bond from the centre to that ligand, in Å", "methods_and_checks": ["B3LYP-D4 in C-PCM water, with no outer waters. Each species' form was chosen by ωB97M-V, allowing for outer waters, and so needn't be its lowest without them, or in another method."], "members": [{"member": "Mn", "note": "In [Mn(H₃SiO₄)₂(H₂O)₄].", "B3LYP-D4": 2.075}, {"member": "Fe", "note": "In [Fe(H₃SiO₄)₂(H₂O)₄].", "B3LYP-D4": 1.988}, {"member": "Co", "note": "In [Co(H₃SiO₄)₂(H₂O)₄].", "B3LYP-D4": 2.029}, {"member": "Ni", "note": "In [Ni(H₃SiO₄)₂(H₂O)₄].", "B3LYP-D4": 2.031}, {"member": "Cu", "note": "In [Cu(H₃SiO₄)₂(H₂O)₄].", "B3LYP-D4": 1.92}, {"member": "Zn", "note": "In [Zn(H₃SiO₄)₂(H₂O)₃].", "B3LYP-D4": 1.99}, {"member": "Cd", "note": "In [Cd(H₃SiO₄)₂(H₂O)₄].", "B3LYP-D4": 2.21}, {"member": "Sn", "note": "In [Sn(H₃SiO₄)₂(H₂O)₂].", "B3LYP-D4": 2.101}, {"member": "Pb", "note": "In [Pb(H₃SiO₄)₂(H₂O)₂].", "B3LYP-D4": 2.261}]}]}